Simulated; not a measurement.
{"series": "Ions by the loss of H from MHEt3, in the gas", "what_changes": "the central atom, M", "about": "These values are gathered from the members' own records, and the series may have further members that aren't given here. A pair of members is compared in the methods that have both. The methods disagree on it if two put it in opposite orders, each by more than any stated margin, and it's otherwise too close to tell if one is within that margin. Signs are counted likewise. A percentage is null where the mean size is within the margin. Agreement between methods doesn't show that they're right.", "quantities": [{"quantity": "the threshold at 0 K of dissociative attachment, with the electron on what is lost, in eV", "methods_and_checks": ["A threshold is the least energy that an electron has to bring for the parts at rest, with no barrier or resonance calculated, and a negative one means that the step gives out energy. Single points in PySCF, in a triple-zeta basis with diffuse functions (quadruple zeta for CCSD(T)), on ωB97X-D3(BJ) structures, with a shared spin–orbit shift and, unless the value is vertical, zero-point energy. A member may never have been made. Each ion has the lowest form that any start reached. Other isomers weren't searched for, and may lie lower. Thresholds of attachment aren't checked against measurements."], "members": [{"member": "e⁻ + VHEt3 → VEt3 + H⁻", "note": "VEt3 has 2 further V–H contacts at a bonding distance (2.01, 2.02 Å).", "ωB97M-V": 1.35, "PBE0-D3(BJ)": 1.47, "r²SCAN-D4": 1.6, "B2GP-PLYP-D3(BJ)": 1.75, "CCSD(T)": 1.54}, {"member": "e⁻ + SiHEt3 → SiEt3 + H⁻", "ωB97M-V": 3.29, "PBE0-D3(BJ)": 3.2, "r²SCAN-D4": 3.12, "B2GP-PLYP-D3(BJ)": 3.4, "CCSD(T)": 3.28}, {"member": "e⁻ + GeHEt3 → GeEt3 + H⁻", "ωB97M-V": 2.84, "PBE0-D3(BJ)": 2.89, "r²SCAN-D4": 2.81, "B2GP-PLYP-D3(BJ)": 3.04, "CCSD(T)": 2.93}, {"member": "e⁻ + SnHEt3 → SnEt3 + H⁻", "ωB97M-V": 2.45, "PBE0-D3(BJ)": 2.5, "r²SCAN-D4": 2.39, "B2GP-PLYP-D3(BJ)": 2.62, "CCSD(T)": 2.51}], "agreement": {"margin": 0.05, "all methods": {"on_each_member's_sign": {"agree": 4, "disagree": 0}, "on_each_pair's_order": {"agree": 6, "disagree": 0}}, "PBE0-D3(BJ) against ωB97M-V": {"on_each_member's_sign": {"agree": 4, "disagree": 0}, "on_each_pair's_order": {"agree": 6, "disagree": 0}, "mean_difference": 0.0325, "mean_absolute_difference_as_percent_of_the_mean_size": 3.1, "mean_absolute_difference_in_changes_between_members_as_percent_of_their_mean_size": 10.1}, "r²SCAN-D4 against ωB97M-V": {"on_each_member's_sign": {"agree": 4, "disagree": 0}, "on_each_pair's_order": {"agree": 6, "disagree": 0}, "mean_difference": -0.0025, "mean_absolute_difference_as_percent_of_the_mean_size": 5.1, "mean_absolute_difference_in_changes_between_members_as_percent_of_their_mean_size": 20.8}, "B2GP-PLYP-D3(BJ) against ωB97M-V": {"on_each_member's_sign": {"agree": 4, "disagree": 0}, "on_each_pair's_order": {"agree": 6, "disagree": 0}, "mean_difference": 0.22, "mean_absolute_difference_as_percent_of_the_mean_size": 8.9, "mean_absolute_difference_in_changes_between_members_as_percent_of_their_mean_size": 14.5}, "CCSD(T) against ωB97M-V": {"on_each_member's_sign": {"agree": 4, "disagree": 0}, "on_each_pair's_order": {"agree": 6, "disagree": 0}, "mean_difference": 0.0825, "mean_absolute_difference_as_percent_of_the_mean_size": 3.5, "mean_absolute_difference_in_changes_between_members_as_percent_of_their_mean_size": 10.1}}}, {"quantity": "the threshold at 0 K of dissociative ionisation, in eV", "methods_and_checks": ["A threshold is the least energy that an electron has to bring for the parts at rest, with no barrier or resonance calculated, and a negative one means that the step gives out energy. Single points in PySCF, in a triple-zeta basis with diffuse functions (quadruple zeta for CCSD(T)), on ωB97X-D3(BJ) structures, with a shared spin–orbit shift and, unless the value is vertical, zero-point energy. A member may never have been made. Each ion has the lowest form that any start reached. Other isomers weren't searched for, and may lie lower. The check that follows covers only the members that are marked as within it. On 16 measured thresholds of dissociative ionisation (of halomethanes, three hydrides and three carbonyls), ωB97M-V is off by a mean of 0.25 eV (2.1%), which passes the limit of 3% that was set beforehand, as do its trends."], "members": [{"member": "e⁻ + VHEt3 → VEt3⁺ (rearranged) + H + 2 e⁻", "note": "VEt3⁺ has 1 new V–C contact at a bonding distance (2.33 Å) and 1 new V–H contact at a bonding distance (1.92 Å). So this value isn't comparable with an intact ion's. In the reference determinant of B2GP-PLYP-D3(BJ), VEt3⁺ is a mixture of spins (⟨S²⟩ is 0.96, against 0.75 for a pure doublet), which makes B2GP-PLYP-D3(BJ) less sure.", "ωB97M-V": 8.46, "PBE0-D3(BJ)": 8.28, "r²SCAN-D4": 8.33, "B2GP-PLYP-D3(BJ)": 8.37, "CCSD(T)": 8.4}, {"member": "e⁻ + SiHEt3 → SiEt3⁺ + H + 2 e⁻", "ωB97M-V": 9.89, "PBE0-D3(BJ)": 9.79, "r²SCAN-D4": 9.87, "B2GP-PLYP-D3(BJ)": 9.86, "CCSD(T)": 10.05}, {"member": "e⁻ + GeHEt3 → GeEt3⁺ + H + 2 e⁻", "ωB97M-V": 9.62, "PBE0-D3(BJ)": 9.5, "r²SCAN-D4": 9.61, "B2GP-PLYP-D3(BJ)": 9.58, "CCSD(T)": 9.77}, {"member": "e⁻ + SnHEt3 → SnEt3⁺ + H + 2 e⁻", "ωB97M-V": 9.32, "PBE0-D3(BJ)": 9.16, "r²SCAN-D4": 9.25, "B2GP-PLYP-D3(BJ)": 9.21, "CCSD(T)": 9.39}], "agreement": {"margin": 0.05, "all methods": {"on_each_member's_sign": {"agree": 4, "disagree": 0}, "on_each_pair's_order": {"agree": 6, "disagree": 0}}, "PBE0-D3(BJ) against ωB97M-V": {"on_each_member's_sign": {"agree": 4, "disagree": 0}, "on_each_pair's_order": {"agree": 6, "disagree": 0}, "mean_difference": -0.14, "mean_absolute_difference_as_percent_of_the_mean_size": 1.5, "mean_absolute_difference_in_changes_between_members_as_percent_of_their_mean_size": 6.1}, "r²SCAN-D4 against ωB97M-V": {"on_each_member's_sign": {"agree": 4, "disagree": 0}, "on_each_pair's_order": {"agree": 6, "disagree": 0}, "mean_difference": -0.0575, "mean_absolute_difference_as_percent_of_the_mean_size": 0.6, "mean_absolute_difference_in_changes_between_members_as_percent_of_their_mean_size": 8.9}, "B2GP-PLYP-D3(BJ) against ωB97M-V": {"on_each_member's_sign": {"agree": 4, "disagree": 0}, "on_each_pair's_order": {"agree": 6, "disagree": 0}, "mean_difference": -0.0675, "mean_absolute_difference_as_percent_of_the_mean_size": 0.7, "mean_absolute_difference_in_changes_between_members_as_percent_of_their_mean_size": 6.3}, "CCSD(T) against ωB97M-V": {"on_each_member's_sign": {"agree": 4, "disagree": 0}, "on_each_pair's_order": {"agree": 6, "disagree": 0}, "mean_difference": 0.08, "mean_absolute_difference_as_percent_of_the_mean_size": 1.2, "mean_absolute_difference_in_changes_between_members_as_percent_of_their_mean_size": 16.1}}}, {"quantity": "the threshold at 0 K of dissociative attachment, with the electron on what remains, in eV", "methods_and_checks": ["A threshold is the least energy that an electron has to bring for the parts at rest, with no barrier or resonance calculated, and a negative one means that the step gives out energy. Single points in PySCF, in a triple-zeta basis with diffuse functions (quadruple zeta for CCSD(T)), on ωB97X-D3(BJ) structures, with a shared spin–orbit shift and, unless the value is vertical, zero-point energy. A member may never have been made. Each ion has the lowest form that any start reached. Other isomers weren't searched for, and may lie lower. Thresholds of attachment aren't checked against measurements."], "members": [{"member": "e⁻ + VHEt3 → VEt3⁻ (rearranged) + H", "note": "VEt3⁻ has 2 stretched or broken V–H bonds (3.26, 3.27 Å). So this value isn't comparable with an intact ion's.", "ωB97M-V": 1.25, "PBE0-D3(BJ)": 1.25, "r²SCAN-D4": 1.59, "B2GP-PLYP-D3(BJ)": 1.48, "CCSD(T)": 1.49}, {"member": "e⁻ + SiHEt3 → SiEt3⁻ + H", "ωB97M-V": 2.99, "PBE0-D3(BJ)": 2.93, "r²SCAN-D4": 2.96, "B2GP-PLYP-D3(BJ)": 3.0, "CCSD(T)": 2.94}, {"member": "e⁻ + GeHEt3 → GeEt3⁻ + H", "ωB97M-V": 2.29, "PBE0-D3(BJ)": 2.29, "r²SCAN-D4": 2.25, "B2GP-PLYP-D3(BJ)": 2.3, "CCSD(T)": 2.3}, {"member": "e⁻ + SnHEt3 → SnEt3⁻ + H", "ωB97M-V": 1.6, "PBE0-D3(BJ)": 1.57, "r²SCAN-D4": 1.51, "B2GP-PLYP-D3(BJ)": 1.53, "CCSD(T)": 1.55}], "agreement": {"margin": 0.05, "all methods": {"on_each_member's_sign": {"agree": 4, "disagree": 0}, "on_each_pair's_order": {"agree": 5, "disagree": 1}}, "PBE0-D3(BJ) against ωB97M-V": {"on_each_member's_sign": {"agree": 4, "disagree": 0}, "on_each_pair's_order": {"agree": 6, "disagree": 0}, "mean_difference": -0.0225, "mean_absolute_difference_as_percent_of_the_mean_size": 1.1, "mean_absolute_difference_in_changes_between_members_as_percent_of_their_mean_size": 3.6}, "r²SCAN-D4 against ωB97M-V": {"on_each_member's_sign": {"agree": 4, "disagree": 0}, "on_each_pair's_order": {"agree": 5, "disagree": 1}, "mean_difference": 0.045, "mean_absolute_difference_as_percent_of_the_mean_size": 6.2, "mean_absolute_difference_in_changes_between_members_as_percent_of_their_mean_size": 22.0}, "B2GP-PLYP-D3(BJ) against ωB97M-V": {"on_each_member's_sign": {"agree": 4, "disagree": 0}, "on_each_pair's_order": {"agree": 5, "disagree": 0, "too_close_to_tell": 1}, "mean_difference": 0.045, "mean_absolute_difference_as_percent_of_the_mean_size": 3.9, "mean_absolute_difference_in_changes_between_members_as_percent_of_their_mean_size": 15.2}, "CCSD(T) against ωB97M-V": {"on_each_member's_sign": {"agree": 4, "disagree": 0}, "on_each_pair's_order": {"agree": 6, "disagree": 0}, "mean_difference": 0.0375, "mean_absolute_difference_as_percent_of_the_mean_size": 4.3, "mean_absolute_difference_in_changes_between_members_as_percent_of_their_mean_size": 15.7}}}]}